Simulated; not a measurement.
{"formula": "Ba3NBr3", "space_group": "C2/m", "property": "relaxed structure and formation energy", "method": {"name": "r²SCAN+rVV10", "program": "dft"}, "notes": ["A learned potential took the relaxation's first steps, and DFT finished it. No distortion of lower symmetry was looked for, except any that an order of spins or orbitals brings, so the crystal may be unstable against one.", "The hull is built from a list of measured and predicted phases of these elements, in the same method. Most of those were relaxed by a learned potential and then loosely by DFT, which in a few left the potential's cell as it was.", "A label such as Ba1 counts that element's sites, in the structure's order.", "The formation energy is relative to bcc Ba, N₂ molecules and solid Br₂.", "Our list of phases has no other structure of this formula, so none was compared.", "The gap in r²SCAN+rVV10 is typically 20 to 30% too narrow, by our tests."], "values": {"formation_energy_eV_per_atom": -1.943, "energy_above_hull_meV_per_atom": 7, "cohesive_energy_eV_per_atom": 4.22, "band_gap_eV": 1.87, "gap_is_direct": false, "least_direct_gap_eV": 1.98, "density_g_per_cm3": 4.51, "volume_Å3_per_atom": 35.01, "magnetic_order": "none", "dimensions_of_bonding": 3, "is_polar": false, "nearest_neighbours_Å": {"Ba–N": 2.37, "Ba–Br": 3.23}, "neighbours": {"Ba1": "2 N at 2.55 and 2.56 Å (89° apart), 5 Br (1 at 3.23, 2 at 3.48 and 2 at 3.94 Å) and 1 Ba at 3.65 Å", "Ba2": "1 N at 2.37 Å and 6 Br at 3.41 to 3.55 Å", "N": "4 Ba (2 at 2.37, 1 at 2.55 and 1 at 2.56 Å)", "Br1": "6 Ba (4 at 3.48 and 2 at 3.55 Å)", "Br2": "6 Ba (2 at 3.46, 2 at 3.47 and 2 at 3.94 Å)", "Br3": "5 Ba (1 at 3.23, 2 at 3.41 and 2 at 3.54 Å)"}, "lowest_mixture_of_other_formulas": [{"formula": "Ba2NBr", "space_group": "R-3m", "share_of_atoms": 0.571, "formation_energy_eV_per_atom": -1.494, "structure_is_from": "the Materials Project"}, {"formula": "BaBr2", "space_group": "Pnma", "share_of_atoms": 0.429, "formation_energy_eV_per_atom": -2.556, "structure_is_from": "the Materials Project"}], "energy_above_that_mixture_meV_per_atom": 7}, "structure": {"cell": {"a": 9.061, "b": 13.647, "c": 8.1, "beta": 101.88}, "sites": [["Ba", "4i", 0.1044, 0, 0.3297], ["Ba", "8j", 0.2042, 0.3563, 0.2245], ["N", "4i", 0.174, 0, 0.6506], ["Br", "4g", 0, 0.166, 0], ["Br", "4h", 0, 0.2557, 0.5], ["Br", "4i", 0.3895, 0, 0.1463]], "relaxed_in": "r²SCAN+rVV10", "before_relaxation": {"source": "a calculated one from the Open Quantum Materials Database", "space_group": "C2/m", "cell": {"a": 9.191, "b": 14.178, "c": 8.151, "beta": 101.68}, "sites": [["Ba", "4i", 0.0996, 0, 0.3234], ["Ba", "8j", 0.2007, 0.3591, 0.2289], ["N", "4i", 0.1751, 0, 0.6453], ["Br", "4g", 0, 0.1705, 0], ["Br", "4h", 0, 0.2548, 0.5], ["Br", "4i", 0.3888, 0, 0.1454]]}}, "notes_on_the_results": {"notes": ["Through its 2 N and 5 Br, Ba1 shares faces with 3 Ba, edges with 7 Ba, and corners with 6 Ba. Through its 1 N and 6 Br, Ba2 shares faces with 3 Ba, edges with 8 Ba, and corners with 6 Ba.", "No moments survive from a start with parallel spins.", "The band gap is indirect, from the zone-boundary point k = (0, 1, 0.5) to Γ. The least direct gap lies at Γ. Here k is in the reciprocal axes of the conventional cell."], "on_the_method": {"known_error": "On compounds with a large volume per atom in our tests, it missed measured formation enthalpies by 0.06 eV per atom and volumes by 1.7% on average. Its competing phases and elements may have used any of our builds. Put on one zero, their energies agreed within 0.13 meV per atom in nine of ten, but about one magnetic run in fifty ended in another state."}}, "run_times": {"relaxation_and_ground_state": ["The learned potential PET-MAD, first guess at the structure, which DFT may not use (14 atoms): 14 s on 4 vCPUs (AMD EPYC).", "r²SCAN+rVV10 single point (14 atoms, 3×3×3 k-mesh, spin-polarised): 11 s on 16 vCPUs (Intel Xeon).", "r²SCAN+rVV10 relaxation, 2 runs (14 atoms): 14 s (96 k-points, 2 steps) and 17 s (3×3×3 k-mesh, 6 steps) on 16 vCPUs (Intel Xeon).", "r²SCAN+rVV10 single point with band energies, 2 runs (14 atoms, 3×3×3 k-mesh): 10 s (bands at 27 k-points) and 15 s (bands at 76 k-points) on 16 vCPUs (Intel Xeon).", "Together these used 19 vCPU-minutes."]}}